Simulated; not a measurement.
{"formula": "MnRuSn4", "space_group": "I422", "property": "relaxed structure and formation energy", "method": {"name": "r²SCAN", "program": "dft", "known_error": "On magnetic metals in our tests, it missed measured formation enthalpies by 0.08 eV per atom and volumes by 2% on average. Its competing phases and elements may have used any of our builds. Put on one zero, their energies agreed within 0.13 meV per atom in nine of ten, but about one magnetic run in fifty ended in another state."}, "notes": ["A learned potential took the relaxation's first steps, and DFT finished it. No distortion of lower symmetry was looked for, except any that an order of spins or orbitals brings, so the crystal may be unstable against one.", "The values with spin–orbit coupling rest on a further run, with no atom moved and the spins started along c. All the others leave it out.", "The hull is built from a list of measured and predicted phases of these elements, in the same method. Most of those were relaxed by a learned potential and then loosely by DFT, which in a few left the potential's cell as it was.", "In our tests the cohesive energies of 22 transition metals missed by 0.4 eV per atom on average, and a compound carries its elements' errors in proportion.", "The states at the Fermi level are averaged over about 0.1 eV.", "Our list of phases has no other structure of this formula, so none was compared.", "r²SCAN puts grey tin, the reference for Sn, about 0.1 eV per atom too far below white tin, the metal (against the real difference in Mehl et al., arXiv:2010.07168). So a metal's formation energy can be about 0.1 eV too high for each Sn atom, as our fit to measured intermetallics also finds, with a wide scatter. That changes its energy above the hull only where elemental Sn is a competing phase.", "r²SCAN can give a metal moments that are too large, or that the real one lacks, and can choose the wrong order."], "caution": "Some of these results are doubtful; see the notes after them.", "values": {"formation_energy_eV_per_atom": -0.07, "energy_above_hull_meV_per_atom": 40, "cohesive_energy_eV_per_atom": 3.83, "band_gap_eV": 0.0, "states_at_fermi_level_per_eV_per_atom": 0.44, "unenhanced_sommerfeld_coefficient_mJ_per_K2_per_mol_of_atoms": 1.03, "density_g_per_cm3": 8.71, "volume_Å3_per_atom": 20.04, "magnetic_order": "antiferromagnetic", "kind_of_order_is_decided_in_this_method": false, "net_moment_μB_per_formula_unit": 0.0, "formation_energy_with_spin_orbit_eV_per_atom": -0.065, "band_gap_with_spin_orbit_eV": 0.0, "states_at_fermi_level_with_spin_orbit_per_eV_per_atom": 0.44, "dimensions_of_bonding": 3, "is_polar": false, "nearest_neighbours_Å": {"Mn–Ru": 2.72, "Ru–Sn": 2.84}, "neighbours": {"Mn": "2 Ru at 2.72 Å and 8 Sn at 2.84 Å", "Ru": "2 Mn at 2.72 Å and 8 Sn at 2.84 Å", "Sn": "2 Ru at 2.84 Å, 2 Mn at 2.84 Å and 11 Sn at 3.00 to 3.53 Å"}, "lowest_mixture_of_other_formulas": [{"formula": "Ru3Sn7", "space_group": "Im-3m", "share_of_atoms": 0.556, "formation_energy_eV_per_atom": -0.166, "structure_is_from": "the Materials Project"}, {"formula": "Mn3Sn2", "space_group": "Pnma", "share_of_atoms": 0.278, "formation_energy_eV_per_atom": -0.062, "structure_is_from": "the Materials Project"}, {"formula": "Sn", "share_of_atoms": 0.167}], "energy_above_that_mixture_meV_per_atom": 40}, "structure": {"cell": {"a": 6.643, "c": 5.449}, "sites": [["Mn", "2a", 0, 0, 0], ["Ru", "2b", 0, 0, 0.5], ["Sn", "8j", 0.1598, 0.6598, 0.25]], "relaxed_in": "r²SCAN", "before_relaxation": {"source": "a calculated one, made by putting other elements into a structure from the Materials Project or the Crystallography Open Database and relaxing it with the learned potential PET-OMat", "space_group": "I422", "cell": {"a": 6.647, "c": 5.483}, "sites": [["Mn", "2a", 0, 0, 0], ["Ru", "2b", 0, 0, 0.5], ["Sn", "8j", 0.1605, 0.6605, 0.25]]}}, "notes_on_the_results": {"notes": ["The formation energy is relative to antiferromagnetic δ-Mn (lower in r²SCAN than its usual form), hcp Ru and grey Sn.", "The magnetic order is undecided, since the lowest states are too close to rank with confidence.", "In its magnetic order, a distortion shifts atoms by up to 0.05 Å, which is averaged out in the structure that is given."]}, "run_times": {"relaxation_and_ground_state": ["r²SCAN single point, 6 runs (spin-polarised): from 15 s (6 atoms, 5×5×5 k-mesh) to 27 s (12 atoms, 128 k-points, light settings) on 4 vCPUs (Intel Xeon), summing to 2.1 min.", "r²SCAN single point, 7 runs (spin-polarised): from 9 s (24 atoms, 64 k-points, light settings) to 55 s (24 atoms, 192 k-points) on 16 vCPUs, summing to 2.9 min.", "r²SCAN relaxation (6 atoms, 7×7×7 k-mesh, spin-polarised, 5 steps): 20 s on 4 vCPUs (AMD EPYC).", "r²SCAN relaxation, 2 runs (spin-polarised, 5 steps): 12 s (12 atoms, 180 k-points) and 20 s (24 atoms, 96 k-points) on 16 vCPUs (AMD EPYC).", "r²SCAN single point with band energies (24 atoms, 192 k-points, bands at 63 k-points, spin-polarised): 91 s on 16 vCPUs (Intel Xeon).", "r²SCAN single point with density of states (24 atoms, 75 k-points, 600-point k-mesh for the density of states, spin-polarised): 34 s on 16 vCPUs (AMD EPYC).", "r²SCAN+SOC single point with density of states (24 atoms, 75 k-points, 600-point k-mesh for the density of states): 90 s on 16 vCPUs (AMD EPYC).", "Together these used 2.0 vCPU-hours."]}}